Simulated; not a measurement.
{"formula": "NiTa2O6", "space_group": "P4_2/mnm", "property": "the electronic and static permittivities, Born charges and optical vibrations at Γ", "method": {"name": "the dielectric response, starting from the crystal as relaxed in HSE06", "program": "our DFT code", "as_run": ["Our DFT code calculated the response to a field and the vibrations at Γ by perturbation theory in HSE06, for the relaxed crystal, in its magnetic order and averaged over that order's domains. The force constants come from a coarser k-mesh than usual, on which soft polar vibrations come out too soft."], "in_general": "Perturbation theory gives the electronic permittivity and, except in most magnets, the Born charges. Where it can't take the ground state's functional, another stands in. Harmonic vibrations give the ions' part. Against measurements, r²SCAN's electronic permittivity was typically 5% off (HSE06's 2%), at worst 31% high or 66% low, and the top frequency 3%. Across 120 crystals, r²SCAN's static permittivity was typically 4% off below 20, and 21% above. Our DFT code gives the electrons' response and force constants. A repeat uses VASP. Our own scripts take slopes where runs give only forces or Berry phases, impose symmetry and sum rules, find the modes, and apply Gonze and Lee's formulas."}, "caution": "Some of these results are doubtful; see the notes after them.", "values": {"electronic_permittivity": null, "static_permittivity": null, "refractive_index": null, "birefringence": null, "lowest_optical_vibration_at_Γ_in_cm⁻¹": null, "highest_vibration_at_Γ_without_the_longitudinal_shift_in_cm⁻¹": null, "highest_vibration_at_Γ_with_the_longitudinal_shift_in_cm⁻¹": null}, "structure": {"cell": {"a": 4.729, "c": 9.102}, "sites": [["Ni", "2a", 0, 0, 0], ["Ta", "4e", 0, 0, 0.3313], ["O", "4f", 0.3111, 0.3111, 0], ["O", "8j", 0.297, 0.297, 0.3251]], "relaxed_in": "HSE06", "starting_structure": "a measured one from the Crystallography Open Database"}, "notes_on_the_results": {"notes": ["Our DFT code calculated the response to a field and the vibrations at Γ by perturbation theory in HSE06, for the relaxed crystal, in its magnetic order and averaged over that order's domains. The force constants come from a coarser k-mesh than usual, on which soft polar vibrations come out too soft.", "This tool's values are printed only as calculated, and are too unsure to count as results. The response to a field didn't converge with the k-points of our usual mesh, and a run on a finer one gave no result.", "Electronic permittivity ε∞, with the ions held: 4.60 in the plane of a and b and 5.07 along c, with a mean of 4.75. Well below the gap and above the vibrations, the mean gives a refractive index of 2.180, and the birefringence is 0.108, with the higher index for a field along c.", "Born charges in e, as means over directions: Ni +2.28 (principal values +1.86, +2.44 and +2.55), Ta +7.21 (principal values +6.07, +7.70 and +7.85), O1 −2.64 (principal values −3.93, −2.80 and −1.20), O2 −2.85 (principal values −5.11, −2.18 and −1.27).", "Static permittivity, with the ions free and the cell held: 27.3 in the plane of a and b and 32.0 along c, with a mean of 28.9. Of the 24.1 that the ions add to the mean, 8.42 comes from the vibration at 280 cm⁻¹ (kinetic energy 79% O, 11% Ni and 10% Ta), 6.38 from that at 234 cm⁻¹ (36% Ni, 34% Ta and 30% O) and 3.79 from that at 246 cm⁻¹ (51% O, 30% Ni and 18% Ta). The lowest vibration that adds 0.1 or more is at 192 cm⁻¹ (65% Ni, 24% Ta and 11% O), and adds 2.23. The polar vibrations' mean frequency, weighted by what each adds and taken over inverse squares, is 257 cm⁻¹.", "Optical vibrations at Γ, without the longitudinal shift, run from 30 to 898 cm⁻¹, and number 51. The lowest one's kinetic energy is 99% Ta, and the highest one's 99% O. With the field that a long polar wave brings, the polar vibrations reach 885 cm⁻¹ at most, so the highest frequency is still the 898 of one that isn't polar."], "on_the_method": {"caveats": ["This tool's values are printed only as calculated, and are too unsure to count as results."]}}, "run_times": {"this_calculation": ["Our DFT code, HSE06 DFPT Γ-point phonons with their ground state (36 atoms, 8 k-points, spin-polarised): 1.7 h on 32 vCPUs (AMD EPYC).", "Our DFT code, HSE06 single point (36 atoms, 12 k-points, spin-polarised): 7.9 min on 16 vCPUs (AMD EPYC).", "Our DFT code, HSE06 DFPT permittivity and Born charges with their ground state (36 atoms, 12 k-points, spin-polarised): 40 min on 32 vCPUs (Intel Xeon).", "Our DFT code, HSE06 DFPT permittivity and Born charges with their ground state, unfinished (36 atoms, 54 k-points, spin-polarised): 10 h on 32 vCPUs (AMD EPYC).", "Together these used 398 vCPU-hours."]}}